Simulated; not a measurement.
{"formula": "Cu2MoO4", "space_group": "Fddd", "property": "point defect", "of": {"defect": "Nb on Mo's site"}, "method": {"name": "DD-RSH-CAM supercell at one k-point, with the atoms held where r²SCAN left them after a search in PBEsol, and corrected for its size", "program": "VASP 6.6.1, with our DFT code for the band gap and the permittivities, and pydefect 0.10.1 for the correction", "known_error": "Four deep acceptors' levels were 0.4 to 1.2 eV deeper than measured."}, "notes": ["Charges from +1 to −1 were calculated, in a supercell of 70 atoms whose images lie 9.9 Å apart. There, at one mean-value k-point, away from Γ, VASP relaxed nine defect structures with PBEsol, and then, with r²SCAN, the best at each charge that the defect held. A relaxation stops, often at its first step in the second functional, once it is predicted to gain under 4 meV more in the first or 8 meV in the second, and that gain is counted. One that runs out of steps may have up to 50 meV left. The size correction (after Kumagai and Oba) uses a static permittivity of 7.4 to 9.7 by axis.", "Where Nb has a partly filled d or f shell, its levels are less sure, since its structures and spins come from semilocal functionals, and a hybrid too can misplace such a shell.", "Only the nearest neighbours are listed, so longer bonds may be left out.", "The remaining notes are on the crystal's structure and ground state.", "r²SCAN binds monovalent Cu in oxides too weakly against divalent Cu and the metal, by about 0.1 eV for each Cu atom in our test against measurement. So it makes Cu₂O unstable against CuO and Cu, though the real one is stable.", "r²SCAN puts Cu's and Ag's filled d levels too high, so such a compound's gap is typically 0.8 to 1.5 eV too narrow, and can close."], "caution": "Some of these results are doubtful; see the notes after them.", "values": {"host_band_gap_eV": 3.54, "stable_charges": [0, -1], "further_charges_may_be_stable": true, "transition_levels": [{"charges": "0/-1", "above_valence_band_eV": 2.24, "below_conduction_band_eV": 1.3}]}, "structure": {"origin_choice": 2, "cell": {"a": 8.917, "b": 9.26, "c": 9.949}, "sites": [["Cu", "16g", 0.125, 0.125, 0.4927], ["Mo", "8a", 0.125, 0.125, 0.125], ["O", "32h", -0.0133, 0.267, 0.4833]], "relaxed_in": "r²SCAN", "starting_structure": "a calculated one from the Open Quantum Materials Database"}, "ground_state": {"method": "r²SCAN", "program": "our DFT code", "energy_above_hull_meV_per_atom": 52, "magnetic_order": "none"}, "notes_on_the_results": {"notes": ["VASP then ran DD-RSH-CAM on four of the defect's structures and on the perfect cell, with the atoms held. Those are the states that were stable in r²SCAN or might become so, with any other spin that lay lowest in PBEsol but that neither of the two could hold, and the hybrid hasn't tested any other charge. The valence-band top is the perfect cell's highest level, moved by r²SCAN's step from its k-point to the true top, and the gap of 3.5 eV is DD-RSH-CAM's by our DFT code. DD-RSH-CAM's share of exact exchange falls from 100% at short range to 18% at long range, which is the inverse of the crystal's electronic permittivity, and is half way between at 0.4 Å. Where a band edge is made of d levels whose shell isn't full, DD-RSH-CAM's gap can be far too wide: by 1 to 3 eV in the monoxides from MnO to NiO (Liu et al., 2020, J. Phys.: Condens. Matter 32, 015502). In our tests it is 0.7 eV too wide in TiO₂, whose shell is empty, and in LiCoO₂, whose cobalt has no moment, it is 6.5 eV where HSE06 gives 4.2. In our tests DD-RSH-CAM gives Cu₂O its measured gap, but makes those of CuCl, CuBr and CuI 0.5 to 0.8 eV too wide.", "As the Fermi level rises through the gap, the defect's charge goes from 0 to −1. (0/−1) lies 2.24 eV above the valence-band top and 1.30 eV below the conduction-band bottom. No positive state was found to be stable in the gap (but no starting structure put a second hole into the first one's distortion).", "Counting from the valence-band top, the study from r²SCAN's energies, in HSE06's gap of 2.5 eV, has (0/−1) at 0.48 eV. That puts (0/−1) 2.06 eV below HSE06's conduction-band bottom. That study's energy at a charge of 0 isn't plain r²SCAN's, whose self-interaction tends to spread a carrier. The trapped hole's energy is taken from its orbital, as calculated in the same structure without that carrier. Not all of that study's levels are settled.", "At a charge of −1, it has 4 O at 1.87 Å, where Mo had 4 O at 1.78 Å. At a charge of 0, with one unpaired electron and 90% of the atoms' spin on two Cu, it has 4 O at 1.86 to 1.89 Å, where Mo had 4 O at 1.78 Å.", "At a charge of 0, DD-RSH-CAM leaves a force of 1.2 eV/Å, net of any in the perfect cell, on an atom, so that state might gain up to some tenths of an eV by relaxing. With self-interaction taken out, the study in r²SCAN traps a hole 0.48 eV from the valence-band top, at a charge of 0. Methods can differ by half an eV or more on such a carrier, even on one structure.", "The remaining notes are on the crystal's structure and ground state.", "The crystal's relaxation moved far from the starting structure."]}, "run_times": {"this_property": ["Our DFT code, r²SCAN DFPT permittivity and Born charges with their ground state (14 atoms, 75 k-points, further k-points of its own for the field's response): 17 s on 16 vCPUs (AMD EPYC).", "Our DFT code, RPA@r²SCAN dielectric matrix at one q-point with its ground state (14 atoms, 4 k-points, 857 empty bands, 150 eV screening cutoff): 24 s on 16 vCPUs (AMD EPYC).", "Our DFT code, DD-RSH-CAM single point (14 atoms, 4×4×4 k-mesh): 60 s on 16 vCPUs (AMD EPYC).", "Our DFT code, DD-RSH-CAM's screened stand-in single point with band energies (14 atoms, 4×4×4 k-mesh, bands at 2 k-points): 87 s on 16 vCPUs (AMD EPYC).", "Our DFT code, r²SCAN single point (14 atoms, 4×4×4 k-mesh): 17 s on 4 vCPUs (Intel Xeon Platinum 8259CL).", "Our DFT code, HSE06 single point with band energies (14 atoms, 4×4×4 k-mesh, bands at 2 k-points): 68 s on 16 vCPUs (AMD EPYC).", "Our DFT code, r²SCAN single point with band energies (14 atoms, 5×5×5 k-mesh, bands at 4 k-points): 36 s on 4 vCPUs (AMD EPYC 7R43).", "Our DFT code, r²SCAN DFPT Γ-point phonons, permittivity and Born charges with their ground state (14 atoms, 75 k-points, further k-points of its own for the field's response): 2.5 min on 4 vCPUs (Intel Xeon 6975P-C).", "pydefect, finite-size charge corrections, 13 runs: 2 to 3 s each on 4 vCPUs, summing to 35 s.", "Its runs, timed or not, include those on the perfect crystal, and the semilocal search for the defect's structures."]}}